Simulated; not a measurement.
{"formula": "LiSr2Fe2N3", "space_group": "C2/c", "property": "infrared spectrum", "method": {"name": "r²SCAN, from the harmonic vibrations at Γ and the Born charges, with those charges from Berry phases, and with the electronic permittivity in HSE06", "program": "dft", "known_error": "In our tests of r²SCAN on 200 measured infrared and Raman lines of 41 crystals, half of the frequencies were within 1.6% and nine in ten within 7%, soft ones worst, but no intensity was compared with a measurement; none of those tests was on a magnet."}, "notes": ["In our tests HSE06's electronic permittivity was 5% below the measured one in MnO, and 7 to 25% below PBEsol+U's in four oxides.", "By symmetry, the optical modes are 11Ag + 13Bg, seen in Raman spectra alone; and 10Au + 11Bu, seen in infrared spectra alone.", "Only a few kinds of bond are examined in naming a mode's motion, so it may also stretch others.", "The lines are at their harmonic, transverse frequencies. Stability away from Γ wasn't calculated. Intensities are areas, averaged over directions and for a mole of the formula as it's written. A relative one has the largest as 100, and is null where symmetry forbids the line. Brackets give the direction of the field that is absorbed. Only the main shares of the kinetic energy are given.", "The remaining notes are on the crystal's structure and ground state.", "r²SCAN can choose the wrong magnetic order, or give one to a crystal that really has none."], "caution": "The crystal's structure or ground state is in some doubt; see the notes after the results.", "structure": {"cell": {"a": 6.56, "b": 11.387, "c": 6.558, "beta": 93.45}, "sites": [["Li", "4e", 0, 0.1855, 0.25], ["Sr", "8f", 0.2452, 0.0664, 0.901], ["Fe", "8f", 0.1305, 0.2956, 0.6076], ["N", "4e", 0, 0.5878, 0.25], ["N", "8f", 0.1375, 0.1389, 0.5152]], "relaxed_in": "r²SCAN", "starting_structure": "a calculated one from the Materials Project"}, "values": {"infrared_active_lines": 21, "strongest_line_cm-1": 607, "its_intensity_km_per_mol": 1367, "total_intensity_km_per_mol": 4633, "highest_polar_longitudinal_frequency_cm-1": 691, "lines": [{"frequency_cm-1": 109, "symmetry": "Ag", "relative_intensity": null, "raman_active": true, "kinetic_energy": "Sr 98%"}, {"frequency_cm-1": 117, "symmetry": "Bu (⊥ b)", "relative_intensity": 1, "raman_active": false, "kinetic_energy": "Sr 70%, Fe 21%"}, {"frequency_cm-1": 117, "symmetry": "Bg", "relative_intensity": null, "raman_active": true, "kinetic_energy": "Sr 94%"}, {"frequency_cm-1": 122, "symmetry": "Au (∥ b)", "relative_intensity": 0, "raman_active": false, "kinetic_energy": "Sr 96%"}, {"frequency_cm-1": 126, "symmetry": "Bg", "relative_intensity": null, "raman_active": true, "kinetic_energy": "Sr 88%"}, {"frequency_cm-1": 129, "symmetry": "Bu (⊥ b)", "relative_intensity": 16, "raman_active": false, "kinetic_energy": "Sr 45%, Fe 44%"}, {"frequency_cm-1": 140, "symmetry": "Ag", "relative_intensity": null, "raman_active": true, "kinetic_energy": "Sr 83%, Fe 15%"}, {"frequency_cm-1": 140, "symmetry": "Bu (⊥ b)", "relative_intensity": 16, "raman_active": false, "kinetic_energy": "Sr 54%, Fe 38%"}, {"frequency_cm-1": 144, "symmetry": "Ag", "relative_intensity": null, "raman_active": true, "kinetic_energy": "Sr 89%"}, {"frequency_cm-1": 151, "symmetry": "Bg", "relative_intensity": null, "raman_active": true, "kinetic_energy": "Sr 88%"}, {"frequency_cm-1": 157, "symmetry": "Au (∥ b)", "relative_intensity": 3, "raman_active": false, "kinetic_energy": "Sr 92%"}, {"frequency_cm-1": 166, "symmetry": "Bg", "relative_intensity": null, "raman_active": true, "kinetic_energy": "Fe 73%"}, {"frequency_cm-1": 182, "symmetry": "Au (∥ b)", "relative_intensity": 11, "raman_active": false, "kinetic_energy": "Fe 62%, Sr 25%"}, {"frequency_cm-1": 196, "symmetry": "Ag", "relative_intensity": null, "raman_active": true, "kinetic_energy": "Fe 85%"}, {"frequency_cm-1": 197, "symmetry": "Bu (⊥ b)", "relative_intensity": 0, "raman_active": false, "kinetic_energy": "Fe 61%, Sr 21%, N 18%"}, {"frequency_cm-1": 199, "symmetry": "Au (∥ b)", "relative_intensity": 15, "raman_active": false, "kinetic_energy": "Fe 74%, Sr 20%"}, {"frequency_cm-1": 205, "symmetry": "Au (∥ b)", "relative_intensity": 8, "raman_active": false, "kinetic_energy": "Fe 72%, N 19%"}, {"frequency_cm-1": 208, "symmetry": "Bg", "relative_intensity": null, "raman_active": true, "kinetic_energy": "N 76%"}, {"frequency_cm-1": 211, "symmetry": "Ag", "relative_intensity": null, "raman_active": true, "kinetic_energy": "Fe 79%"}, {"frequency_cm-1": 216, "symmetry": "Bg", "relative_intensity": null, "raman_active": true, "kinetic_energy": "Fe 84%"}, {"frequency_cm-1": 243, "symmetry": "Bu (⊥ b)", "relative_intensity": 7, "raman_active": false, "kinetic_energy": "N 92%"}, {"frequency_cm-1": 250, "symmetry": "Bg", "relative_intensity": null, "raman_active": true, "kinetic_energy": "N 80%"}, {"frequency_cm-1": 291, "symmetry": "Ag", "relative_intensity": null, "raman_active": true, "kinetic_energy": "N 48%, Li 41%"}, {"frequency_cm-1": 296, "symmetry": "Bg", "relative_intensity": null, "raman_active": true, "kinetic_energy": "Fe 81%, N 18%"}, {"frequency_cm-1": 309, "symmetry": "Ag", "relative_intensity": null, "raman_active": true, "kinetic_energy": "Fe 72%, N 28%"}, {"frequency_cm-1": 310, "symmetry": "Au (∥ b)", "relative_intensity": 0, "raman_active": false, "kinetic_energy": "Li 87%"}, {"frequency_cm-1": 313, "symmetry": "Bu (⊥ b)", "relative_intensity": 0, "raman_active": false, "kinetic_energy": "N 58%, Li 29%"}, {"frequency_cm-1": 332, "symmetry": "Bg", "relative_intensity": null, "raman_active": true, "kinetic_energy": "Li 89%"}, {"frequency_cm-1": 335, "symmetry": "Ag", "relative_intensity": null, "raman_active": true, "kinetic_energy": "Li 50%, N 46%"}, {"frequency_cm-1": 343, "symmetry": "Bu (⊥ b)", "relative_intensity": 8, "raman_active": false, "kinetic_energy": "Li 75%, N 17%"}, {"frequency_cm-1": 376, "symmetry": "Au (∥ b)", "relative_intensity": 2, "raman_active": false, "kinetic_energy": "N 87%"}, {"frequency_cm-1": 461, "symmetry": "Bg", "relative_intensity": null, "raman_active": true, "kinetic_energy": "N 88%", "motion": "stretches Fe–N"}, {"frequency_cm-1": 470, "symmetry": "Bu (⊥ b)", "relative_intensity": 76, "raman_active": false, "kinetic_energy": "N 83%", "motion": "stretches Fe–N"}, {"frequency_cm-1": 479, "symmetry": "Ag", "relative_intensity": null, "raman_active": true, "kinetic_energy": "N 86%", "motion": "stretches Fe–N"}, {"frequency_cm-1": 493, "symmetry": "Au (∥ b)", "relative_intensity": 1, "raman_active": false, "kinetic_energy": "N 90%", "motion": "stretches Fe–N"}, {"frequency_cm-1": 569, "symmetry": "Au (∥ b)", "relative_intensity": 11, "raman_active": false, "kinetic_energy": "N 91%", "motion": "stretches Fe–N"}, {"frequency_cm-1": 571, "symmetry": "Bu (⊥ b)", "relative_intensity": 27, "raman_active": false, "kinetic_energy": "N 61%, Li 20%, Fe 18%", "motion": "stretches Fe–N"}, {"frequency_cm-1": 583, "symmetry": "Bg", "relative_intensity": null, "raman_active": true, "kinetic_energy": "N 96%", "motion": "stretches Fe–N"}, {"frequency_cm-1": 594, "symmetry": "Bu (⊥ b)", "relative_intensity": 16, "raman_active": false, "kinetic_energy": "N 82%", "motion": "stretches Fe–N"}, {"frequency_cm-1": 599, "symmetry": "Bg", "relative_intensity": null, "raman_active": true, "kinetic_energy": "Li 65%, N 32%", "motion": "stretches Li–N"}, {"frequency_cm-1": 607, "symmetry": "Ag", "relative_intensity": null, "raman_active": true, "kinetic_energy": "N 75%, Fe 25%", "motion": "stretches Fe–N"}, {"frequency_cm-1": 607, "symmetry": "Au (∥ b)", "relative_intensity": 100, "raman_active": false, "kinetic_energy": "N 74%, Fe 26%", "motion": "stretches Fe–N"}, {"frequency_cm-1": 618, "symmetry": "Bu (⊥ b)", "relative_intensity": 20, "raman_active": false, "kinetic_energy": "Li 55%, N 39%", "motion": "stretches Li–N"}, {"frequency_cm-1": 635, "symmetry": "Bg", "relative_intensity": null, "raman_active": true, "kinetic_energy": "N 66%, Li 22%", "motion": "stretches Fe–N"}, {"frequency_cm-1": 655, "symmetry": "Ag", "relative_intensity": null, "raman_active": true, "kinetic_energy": "N 99%", "motion": "stretches Fe–N"}]}, "ground_state": {"method": "r²SCAN", "program": "dft", "energy_above_hull_meV_per_atom": 0, "magnetic_order": "antiferromagnetic"}, "notes_on_the_results": {"notes": ["The Born charges, as means over directions and each element's atoms, are 1.11 for Li, 2.59 for Sr, 0.10 for Fe and −2.17 for N. A line's dipole needn't follow from the mean Born charges, since their principal values run from 0.68 to 1.79 for Li, from 2.13 to 3.26 for Sr, from −1.66 to 1.37 for Fe and from −3.12 to −1.08 for N.", "The remaining notes are on the crystal's structure and ground state.", "Without a U, the gap in r²SCAN of a compound with moments on an open d shell can be several times too narrow."]}, "run_times": {"this_property": ["r²SCAN finite-difference Γ-point phonons with their ground state (16 atoms, 90 k-points, spin-polarised): 25 s on one H100 GPU.", "r²SCAN single point with Berry-phase polarisation, 25 runs (16 atoms, 6×6×6 k-mesh, spin-polarised): 54 s to 9.5 min each on 4 vCPUs, summing to 64 min.", "HSE06 single point (16 atoms, 32 k-points, spin-polarised): 57 s on 16 vCPUs (Intel Xeon).", "HSE06 DFPT permittivity and Born charges with their ground state (16 atoms, 32 k-points, further k-points of its own for the field's response, spin-polarised): 10 min on 32 vCPUs (AMD EPYC).", "Together these used 9.9 vCPU-hours and 25 s of an H100."]}}